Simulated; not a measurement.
{"formula": "SrNpHfO6", "space_group": "P-31c", "property": "relaxed structure and formation energy", "method": {"name": "r²SCAN+U (U = 1 eV on Np)", "program": "dft", "known_error": "On 18 oxides and halides of Np and Pu in our tests, each left out of the fit of its elements' energies, it missed measured formation enthalpies by 0.04 eV per atom on average, but, partly against estimated enthalpies, it put some halides 0.05 to 0.27 too low."}, "notes": ["A learned potential took the relaxation's first steps, and DFT finished it. No distortion of lower symmetry was looked for, except any that an order of spins or orbitals brings, so the crystal may be unstable against one.", "The values with spin–orbit coupling rest on a further run, with no atom moved and the spins started along c. All the others leave it out.", "The hull is built from a list of measured and predicted phases of these elements, in the same method. Most of those were relaxed by a learned potential and then loosely by DFT, which in a few left the potential's cell as it was.", "The energies of the metals with a U, and of O₂, F₂ and Cl₂, each have a shift that is fitted to measured formation enthalpies.", "The formation energy is relative to fcc Sr (ferromagnetic in r²SCAN, unlike the real metal; the moments lower that metal by about 8 meV per Sr atom), Np's fitted energy, hcp Hf and O₂'s fitted energy.", "Our list of phases has no other structure of this formula, so none was compared.", "The moments on neptunium are the spins alone, without the orbital moment, which opposes the spin and is usually as large or larger. The real moments on neptunium, and their order, may be quite different, or they may vanish.", "Neptunium has no stable isotope, so this crystal is radioactive.", "The formation energy isn't corrected for spin–orbit coupling.", "In our tests on NpO₂ and PuO₂, the gap in r²SCAN+U was 0.9 to 1.4 eV too narrow (against the measured gaps in McCleskey et al., J. Appl. Phys. 113, 013515, 2013).", "With spin–orbit coupling a gap in r²SCAN+U is usually too narrow, so it needn't be nearer the real one than the gap without.", "r²SCAN+U can choose the wrong magnetic order, or give one to a crystal that really has none."], "caution": "Some of these results are doubtful; see the notes after them.", "values": {"formation_energy_eV_per_atom": -3.36, "energy_above_hull_meV_per_atom": 85, "band_gap_eV": 2.72, "gap_is_direct": false, "least_direct_gap_eV": 2.77, "density_g_per_cm3": 7.08, "volume_Å3_per_atom": 15.62, "magnetic_order": "ferromagnetic", "kind_of_order_is_decided_in_this_method": false, "net_moment_μB_per_formula_unit": 1.0, "band_gap_with_spin_orbit_eV": 2.49, "dimensions_of_bonding": 3, "is_polar": false, "nearest_neighbours_Å": {"Np–O": 2.07, "Hf–O": 2.09, "Sr–O": 2.56}, "neighbours": {"Sr": "6 O at 2.56 Å [SrO₆ octahedron]", "Np": "6 O at 2.07 Å [NpO₆ octahedron, angles 78 to 95°]", "Hf": "6 O at 2.09 Å [HfO₆ octahedron, angles 77 to 95°]", "O": "1 Np at 2.07 Å, 1 Hf at 2.09 Å and 1 Sr at 2.56 Å"}, "shortest_distances_of_other_pairs_Å": {"Np–Hf": 3.23}, "lowest_mixture_of_other_formulas": [{"formula": "SrNpO4", "space_group": "Pbcm", "share_of_atoms": 0.667, "formation_energy_eV_per_atom": -3.217, "structure_is_by_analogy": true}, {"formula": "HfO2", "space_group": "P2_1/c", "share_of_atoms": 0.333, "formation_energy_eV_per_atom": -3.9, "structure_is_from": "the Materials Project"}], "energy_above_that_mixture_meV_per_atom": 85}, "structure": {"cell": {"a": 5.601, "c": 10.348}, "sites": [["Sr", "2b", 0, 0, 0], ["Np", "2c", "1/3", "2/3", 0.25], ["Hf", "2d", "2/3", "1/3", 0.25], ["O", "12i", 0.0026, 0.3724, 0.1449]], "relaxed_in": "r²SCAN+U (U = 1 eV on Np)", "before_relaxation": {"source": "a calculated one from the Alexandria database", "space_group": "P-31c", "cell": {"a": 5.626, "c": 10.505}, "sites": [["Sr", "2b", 0, 0, 0], ["Np", "2c", "1/3", "2/3", 0.25], ["Hf", "2d", "2/3", "1/3", 0.25], ["O", "12i", 0.0022, 0.3723, 0.1458]]}}, "notes_on_the_results": {"notes": ["The lowest orders that were compared lie within 1 meV per magnetic atom of each other, so in this method the crystal would order only below about 10 K, if at all, unless other pairs of spins couple more strongly.", "Through its 6 O, Sr shares corners with 6 Np and 6 Hf. Through its 6 O, Np shares edges with 3 Hf, and corners with 6 Sr. Through its 6 O, Hf shares edges with 3 Np, and corners with 6 Sr.", "The magnetic order is undecided, since the lowest states are too close to rank with confidence.", "The gap depends on the order: in r²SCAN+U and on the same k-points, another state, with opposed spins and no net moment, has a gap that is 0.10 eV wider.", "Occupations of the f shells' natural orbitals, out of 1 for each spin, with U = 1 eV on Np: Np, majority 1.00, 0.39, 0.35 × 2, 0.13 × 3 and minority 0.29, 0.25 × 2, 0.12 × 3, 0.01. These 5f orbitals are found without spin–orbit coupling, which would mix them, so the real states are combinations of them.", "The electrons with a U may settle in several states, and this is the lowest that a search found in this cell.", "The band gap is indirect, from Γ to a point near k = (0.29, 0, 0). Both edges of the gap belong to the majority spin. The least direct gap within one spin lies at a point near k = (0.21, 0, 0). Here k is in the reciprocal axes of the conventional cell."]}, "run_times": {"relaxation_and_ground_state": ["The learned potential PET-OMat, first guess at the structure, which DFT may not use (18 atoms): 10 s on 4 vCPUs (Intel Xeon).", "r²SCAN+U single point, 6 runs (18 atoms): from 11 s (32 k-points, light settings) to 58 s (48 k-points, spin-polarised) on 4 vCPUs (Intel Xeon), summing to 3.4 min.", "r²SCAN+U single point, 7 runs (spin-polarised): from 10 s (36 atoms, 16 k-points, light settings) to 61 s (18 atoms, 196 k-points) on 16 vCPUs, summing to 3.2 min.", "r²SCAN+U search for the lowest filling of the orbitals, 2 runs (18 atoms, 12 k-points, spin-polarised, light settings): 14 s to 3.7 min each on 4 vCPUs (Intel Xeon).", "r²SCAN+U relaxation (18 atoms, 48 k-points, spin-polarised, 5 steps): 48 s on 16 vCPUs (Intel Xeon).", "r²SCAN+U single point with band energies, 3 runs (18 atoms, 196 k-points, spin-polarised): from 31 s (bands at 16 k-points) to 51 s (bands at 21 k-points) on 16 vCPUs (Intel Xeon), summing to 2.1 min.", "r²SCAN+U single point with band energies (18 atoms, 32 k-points, bands at 15 k-points, spin-polarised): 37 s on 4 vCPUs (Intel Xeon).", "r²SCAN+U+SOC single point with band energies, 2 runs (18 atoms, 32 k-points): 99 s (bands at 15 k-points) and 8.3 min (with a search for the band edges over many further k-points) on 16 vCPUs (Intel Xeon).", "Together these used 4.8 vCPU-hours."]}}